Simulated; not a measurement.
{"formula": "Tm2NpN4", "space_group": "Pbam", "property": "magnetic ground state among collinear orders", "method": {"name": "r²SCAN", "program": "our DFT code", "known_error": "On compounds of Ce, Yb and the actinides in our tests, it told rightly whether a magnet has a net moment or is an antiferromagnet in 29 of 41, and gave moments to 30 of 43 that have no magnetic order."}, "notes": ["The moments are spins alone, and a site's is that within a sphere whose radius is about 0.4 of its atom's shortest bond.", "A label such as N2 counts that element's sites, in the structure's order.", "The values with spin–orbit coupling rest on a further run, with no atom moved and the spins started along c. All the others leave it out. That run, and the one without it on the same k-points, are VASP's in r²SCAN, since our DFT code can't add it with our PAW files that hold 4f electrons in the core. VASP's hold them there too. A small change in an actinide's spin doesn't show that the coupling matters little.", "Tm is calculated as trivalent, with its 4f electrons held in the core, so their moment and levels are left out. Its PAW file is pslibrary's, regenerated with an added f projector that was set by agreement with VASP.", "Tm's empty 4f level may really lie below the conduction band, and narrow the gap.", "A partly filled 5f shell has several states in r²SCAN, and a calculation can end in one that is up to 0.1 eV per atom above the lowest, with another gap and another ranking of the magnetic orders.", "The moments on neptunium are the spins alone, without the orbital moment, which opposes the spin and is usually as large or larger. The real moments on neptunium, and their order, may be quite different, or they may vanish.", "r²SCAN puts the filled 5f levels of neptunium too high and the empty ones too low, so the real gap may be much wider than r²SCAN's.", "With spin–orbit coupling a gap in r²SCAN is usually too narrow, so it needn't be nearer the real one than the gap without.", "The ground state's values with spin–orbit coupling are our DFT code's without it, plus the changes that VASP finds in r²SCAN, since our DFT code can't add it with our PAW files that hold 4f electrons in the core."], "caution": "Some of these results are doubtful; see the notes after them.", "structure": {"cell": {"a": 5.704, "b": 9.46, "c": 3.483}, "sites": [["Tm", "4g", 0.0687, 0.3218, 0], ["Np", "2b", 0, 0, 0.5], ["N", "4g", 0.2352, 0.0464, 0], ["N", "4h", 0.142, 0.8038, 0.5]], "relaxed_in": "r²SCAN", "starting_structure": "a calculated one from the Alexandria database"}, "values": {"magnetic_order_without_4f_moments": "antiferromagnetic", "kind_of_order_is_decided_in_this_method": true, "net_moment_without_4f_moments_μB_per_formula_unit": 0.0, "site_moments_without_4f_moments_μB": {"Np": [1.02, -1.02], "N2": [0.05, -0.05]}, "with_spin_orbit": {"sizes_of_spin_moments_without_4f_moments_μB": {"Np": 0.96}}, "without_it_on_the_same_k_points": {"sizes_of_spin_moments_without_4f_moments_μB": {"Np": 1.04}}, "list_of_orders": [{"order": "the ground state's order (spins opposed in all of the Np–Np pairs at 3.48 Å, none at 5.52 Å and none at 5.70 Å)", "energy_meV_per_magnetic_atom": -9.2}, {"order": "spins opposed in all of the Np–Np pairs at 3.48 Å, half at 5.52 Å and all at 5.70 Å", "energy_meV_per_magnetic_atom": -6.9}, {"order": "spins opposed in all of the Np–Np pairs at 3.48 Å, half at 5.52 Å and none at 5.70 Å", "energy_meV_per_magnetic_atom": -5.3}, {"order": "spins opposed in all of the Np–Np pairs at 3.48 Å, all at 5.52 Å and none at 5.70 Å", "energy_meV_per_magnetic_atom": -1.4}, {"order": "parallel spins", "energy_meV_per_magnetic_atom": 0}]}, "ground_state": {"method": "r²SCAN", "program": "our DFT code", "energy_above_hull_meV_per_atom": 0}, "notes_on_the_results": {"notes": ["By their coarse meshes of k-points, the list's energies can be several meV off.", "Spins are opposed in all of the Np–Np pairs at 3.48 Å. The spins form alternating (001) layers, 3.5 Å apart.", "This is the lowest state found from nine collinear starts. The list's distances and energies, per Np, are from rougher runs with fewer k-points, on the structure relaxed from parallel spins. With the full k-points, and relaxed only where that promised a gain, this state lies 9.2 meV per Np below parallel spins. Relaxing this order promised next to no gain, so its structure is the one to which the parallel start relaxed. The list leaves out further states, from −1.0 up.", "The ground state's band edges weren't searched for again with spin–orbit coupling, so its gap with that may be too wide."]}}